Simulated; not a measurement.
{"formula": "Sr2V3O8", "space_group": "C2/m", "property": "magnetic ordering temperature, exchange couplings and magnons", "method": {"name": "r²SCAN+U (U = 1 eV on V) fit to collinear orders' energies, with a classical Monte Carlo", "program": "The DFT code and UppASD 6.0.2", "known_error": "On oxides and fluorides with a U it was mostly too low, and came within a quarter of the measured ordering temperature for 7 of 9 in our first test but only 1 of 11 in a second, where it gave 0.1 to 2 times the measured one, and it was far too high for a ferromagnetic iodide."}, "notes": ["These values belong to the calculated collinear order, which may well not be the real one, and another order would have others.", "The couplings are from the energies of collinear orders, with the relaxed crystal held. 14 runs were made, in cells of up to 26 atoms. The k-meshes have 30 to 60 points.", "The Curie–Weiss temperature is much rougher than an ordering temperature, and can have the wrong sign where couplings compete.", "A coupling's neighbours are the number of such pairs that an atom of its first site has, on average.", "With the same couplings, quantum spins S would have mean-field and Curie–Weiss temperatures (S + 1)/S times as large as these classical ones.", "With a U the couplings and magnons may still be too strong. Classical spins order too low, which can hide that in the temperature.", "An element's sites are numbered as they come in the structure.", "The remaining notes are on the crystal's structure and ground state.", "r²SCAN+U can choose the wrong magnetic order, or give one to a crystal that really has none.", "A U can give moments to a compound with one d electron that really has none, as it does the metal SrVO₃, and VO₂, whose ions really pair."], "caution": "The crystal's structure or ground state is in some doubt; see the notes after the results.", "structure": {"cell": {"a": 11.706, "b": 6.298, "c": 4.934, "beta": 110.93}, "sites": [["Sr", "4i", 0.2774, 0, 0.8377], ["V", "2a", 0, 0, 0], ["V", "4h", 0, 0.2707, 0.5], ["O", "4i", 0.096, 0, 0.3867], ["O", "4i", 0.3999, 0, 0.5292], ["O", "8j", 0.0959, 0.2153, 0.8792]], "relaxed_in": "r²SCAN+U (U = 1 eV on V)", "starting_structure": "a guess, made by putting other elements into another crystal's structure, and relaxing or resizing it with learned potentials"}, "values": {"curie_temperature_K": 39, "mean_field_temperature_K": 98, "curie_weiss_temperature_K": 95, "model_keeps_the_order": true, "magnon_bandwidth_meV": 96, "spin_wave_stiffness_meV_Å2": 40, "exchange_stiffness_pJ_per_m": 0.28, "mean_spins_with_what_they_induce_μB": {"V1": 1.0, "V2": 1.0}, "chief_couplings": [{"pair": "V2–V2", "distance_Å": 2.89, "neighbours": 1, "J_meV": 17.6}, {"pair": "V2–V2", "distance_Å": 3.41, "neighbours": 1, "J_meV": 1.7}, {"pair": "V1–V2", "distance_Å": 3.0, "neighbours": 4, "J_meV": 4.1}, {"pair": "V1–V2", "distance_Å": 5.21, "neighbours": 4, "J_meV": 0.15}, {"pair": "V1–V2", "distance_Å": 5.67, "neighbours": 4, "J_meV": 0.09}, {"pair": "V1–V1", "distance_Å": 4.93, "neighbours": 2, "J_meV": 0.31}]}, "ground_state": {"method": "r²SCAN+U", "program": "dft", "energy_above_hull_meV_per_atom": 71, "magnetic_order": "ferromagnetic", "kind_of_order_is_decided_in_this_method": false}, "notes_on_the_results": {"notes": ["They are fitted to E = −Σ J e·e over pairs of unit vectors, so a positive J favours parallel spins. There are 7 couplings, out to 5.7 Å, which take in those of longer bonds. Of the couplings, 1 is too small to tell from none, and taken as none. The fit misses the energies by 0.09 meV per spin, where those energies span 23 meV per spin.", "All of one atom's couplings add up to: V1 +18.0, V2 +27.9 meV.", "In the model this order is stable against every small turn, so no spiral, canting or other order lies lower.", "The magnons are from linear spin-wave theory without anisotropy. Their stiffness is the geometric mean of three principal values that run from 7.0 to 120 meV Å².", "The remaining notes are on the crystal's structure and ground state.", "The magnetic order is undecided, since the lowest states are too close to rank with confidence.", "The gap depends on the order: in r²SCAN+U and on the same k-points, another state, with opposed spins and no net moment, has a gap that is 0.06 eV wider."]}, "run_times": {"this_property": ["r²SCAN+U single point, 3 runs (13 atoms, 60 k-points, spin-polarised): 13 to 18 s each on 4 vCPUs (AMD EPYC), summing to 45 s.", "r²SCAN+U single point, 11 runs (26 atoms, 30 k-points, spin-polarised): 7 to 18 s each on 16 vCPUs (AMD EPYC), summing to 2.1 min.", "UppASD, classical Heisenberg Monte Carlo temperature scan with the model's ground state and spin waves (3 spins and 15 couplings per cell, supercells of some thousands of spins): 18 s on 16 vCPUs (AMD EPYC).", "Together these used 41 vCPU-minutes."]}}